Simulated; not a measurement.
{"formula": "CaVSbO6", "space_group": "P-31c", "property": "Mössbauer parameters", "of": {"nucleus": "121Sb"}, "method": {"name": "r²SCAN", "program": "dft", "known_error": "In our tests its isomer shifts missed 16 measured ones by 0.5 mm/s on average, and its quadrupole couplings missed 83 measured ones of various elements, three of them Sb's, by 10% in the median."}, "notes": ["The parameters are for atoms at rest. Velocities are for the γ ray of 37.13 keV. The coupling is eQVzz, for the ground level's tabulated quadrupole moment Q of −543 mb (Stone, IAEA, INDC(NDS)-0833, 2021).", "The isomer shift is against InSb, from the density at the nucleus by a straight line that is fitted to the measured shifts of 16 sites. In our tests that line put InSb itself at +0.47 mm/s, and not at zero. How well it ranks similar crystals hasn't been tested.", "Spin–orbit coupling is left out, which can move the gradients at and beside Sb. In our tests it moved some heavy elements' by next to nothing, and Bi's in Bi₂Se₃ by over half.", "The remaining notes are on the crystal's structure and ground state.", "In our tests on thirteen oxides of pentavalent V, the gap in r²SCAN was from 13% narrower than the measured one to 30% wider, and more often wider."], "structure": {"cell": {"a": 5.121, "c": 9.995}, "sites": [["Ca", "2b", 0, 0, 0], ["V", "2c", "1/3", "2/3", 0.25], ["Sb", "2d", "2/3", "1/3", 0.25], ["O", "12i", 0.0143, 0.3825, 0.1435]], "relaxed_in": "r²SCAN", "starting_structure": "a calculated one from the Alexandria database"}, "values": {"sites": {"Sb": {"isomer_shift_mm_per_s": 7.89, "quadrupole_coupling_mm_per_s": -1.17, "Vzz_1e21_V_per_m2": 2.66, "asymmetry": 0, "Vzz_axis": "along c"}}}, "ground_state": {"method": "r²SCAN", "program": "dft", "energy_above_hull_meV_per_atom": 87, "magnetic_order": "none"}, "notes_on_the_results": {"notes": ["By Löwdin's projections, Sb's valence shell holds 0.98 s and 1.74 p electrons, of which the p orbital along the axis of Vzz holds 0.57 electrons, and the two across it 0.59 each on average. These counts move charge from anions to cations, so they compare only between sites with like neighbours, and to about 0.03 electron. In our tests an imbalance of under 0.2 electron followed the gradient poorly. In a few test crystals an s electron was worth about −19 mm/s of shift, and a p electron +1."]}, "run_times": {"this_property": ["r²SCAN single point with electric field gradients (18 atoms, 256 k-points): 14 s on 4 vCPUs (AMD EPYC).", "r²SCAN single point (18 atoms, 256 k-points): 21 s on 4 vCPUs (AMD EPYC).", "Together these used 2.3 vCPU-minutes."]}}